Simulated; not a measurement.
{"formula": "Pt5CuZn4", "space_group": "P4/mmm", "property": "orbital make-up of the electronic states", "method": {"name": "r²SCAN, with Löwdin's projections of the states", "program": "our DFT code", "known_error": "In our tests on 61 crystals, our DFT code and VASP agreed within 0.05 eV on a centre and 1 point on a share nine times in ten, but another choice of orbitals often changes a share by 10 to 60% of itself, and typically moves a centre by 0.1 eV, or by 0.3 for an early metal's d and 0.7 for a metal's p."}, "notes": ["Our DFT code projects the states on free atoms' orbitals, made orthogonal by Löwdin's method, and our own script averages over energy, so counts and shares are approximate.", "A shell's centre is the mean energy of the middle 80% of its filled states, over all its element's atoms, and its marks are the means around their 10% and 90% points. Its count includes its share of the bonds, so a formally empty shell has one too.", "In our tests against measurement (in arXiv:1505.05245 and arXiv:2007.11150), r²SCAN put the d states of Zn and Cd 1.6 to 3.2 eV too high.", "Energies are from the Fermi level, and states are counted down to −12 eV, or −17 for Zn 3d. A shell may have gaps between its marks, so its centre is a mean and needn't be a level. Weight in a distant band can pull a mark far out, and the centre too.", "Densities of states are of both spins, and are converged to about 5%, except beside narrow peaks and in dips. Those at the Fermi level are averaged over about 0.1 eV, so beside a steep edge they take in its tail.", "These states are calculated without spin–orbit coupling, which would split Pt 5d."], "caution": "Some of these results are doubtful; see the notes after them.", "values": {"filled_shells": {"Pt 5d": {"electrons_per_atom": 9.3, "centre_eV": -3.26, "lower_mark_eV": -5.9, "upper_mark_eV": -1.3}, "Cu 3d": {"electrons_per_atom": 9.7, "centre_eV": -2.31, "lower_mark_eV": -4.3, "upper_mark_eV": -0.9}, "Zn 3d": {"electrons_per_atom": 10.0, "centre_eV": -7.34, "lower_mark_eV": -7.8, "upper_mark_eV": -6.2}}, "states_at_the_fermi_level_per_eV_per_atom": 0.26, "mean_states_per_eV_per_atom_in_ranges_from_the_fermi_level": {"−1.5 to 0 eV": 0.68, "−0.3 to 0 eV": 0.28, "0 to 0.3 eV": 0.23, "0 to 1.5 eV": 0.23}, "shares_at_the_fermi_level_percent": {"Pt 5d": 44, "Cu 3d": 8, "Zn 3d": 1, "the rest": 46}, "states_at_the_fermi_level_per_eV_per_atom_of_its_element": {"Pt 5d": 0.23, "Cu 3d": 0.21, "Zn 3d": 0.009}}, "structure": {"cell": {"a": 2.852, "c": 17.206}, "sites": [["Pt", "1a", 0, 0, 0], ["Pt", "2g", 0, 0, 0.2015], ["Pt", "2g", 0, 0, 0.4015], ["Cu", "1d", 0.5, 0.5, 0.5], ["Zn", "2h", 0.5, 0.5, 0.101], ["Zn", "2h", 0.5, 0.5, 0.3033]], "relaxed_in": "r²SCAN", "starting_structure": "a calculated one from the Alexandria database"}, "ground_state": {"method": "r²SCAN", "program": "our DFT code", "energy_above_hull_meV_per_atom": 8, "magnetic_order": "none"}, "notes_on_the_results": {"notes": ["Within 1.5 eV of the Fermi level the density of states, per eV and atom and averaged over about 0.1 eV, is highest (1.28) at the lower end of that range. Within 1.5 eV of the Fermi level it is lowest (0.19) at +0.65 eV.", "The rest of the states lies in shells that aren't named, such as most elements' outer s, or in no orbital, as between the atoms. At the Fermi level it is so large that the named shells are a poor description. Most metals' empty p shells aren't projected on, so their neighbours' counts and shares take in part of that weight."]}, "run_times": {"this_property": ["Our DFT code, r²SCAN single point with density of states (10 atoms, 432 k-points, 2,116-point k-mesh for the density of states): 22 s on 16 vCPUs (AMD EPYC)."]}}